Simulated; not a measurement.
{"formula": "Al2SbAs", "space_group": "I-42d", "property": "electronic permittivity and Born charges", "method": {"name": "HSE06 perturbation theory, with the ions held, on the structure from r²SCAN+rVV10", "program": "dft", "known_error": "In our tests of HSE06 on 19 crystals without moments, the electronic permittivity was typically 2% from the measured one, and at worst 35% too low."}, "notes": ["The indices and the reflectance, at normal incidence, hold well below the gap and above the vibrations, and the polarisability is by Clausius and Mossotti's relation. A single permittivity is a mean over directions, and the single index and the reflectance follow from the mean electronic permittivity. The principal indices are listed lowest first, and the birefringence is their spread.", "Tensors have x along a and y in the plane of a and b, and a Born tensor is that of the atom at its site's listed position, with a row for each direction of the field.", "The structure's stability wasn't tested in HSE06.", "The values leave out spin–orbit coupling.", "The remaining notes are on the crystal's structure and ground state.", "The gap in r²SCAN+rVV10 is typically 20 to 30% too narrow, by our tests.", "With spin–orbit coupling a gap in r²SCAN+rVV10 is usually too narrow, so it needn't be nearer the real one than the gap without."], "structure": {"cell": {"a": 5.914, "c": 11.784}, "sites": [["Al", "8d", 0.2763, 0.25, 0.125], ["Sb", "4a", 0, 0, 0], ["As", "4b", 0, 0, 0.5]], "relaxed_in": "r²SCAN+rVV10", "starting_structure": "a calculated one from the Alexandria database"}, "values": {"electronic_permittivity": 9.24, "refractive_index": 3.04, "principal_refractive_indices": [3.039, 3.039, 3.04], "birefringence": 0.001, "reflectance_below_the_gap": 0.255, "electronic_polarisability_Å3_per_formula_unit": 18.0, "electronic_permittivity_tensor": [[9.23, 0, 0], [0, 9.23, 0], [0, 0, 9.24]], "born_charges_e": [{"site": "Al", "mean": 2.02, "tensor": [[2.04, 0, 0], [0, 2.03, -0.09], [0, -0.07, 2.0]]}, {"site": "Sb", "mean": -1.71, "tensor": [[-1.78, 0.01, 0], [-0.01, -1.78, 0], [0, 0, -1.58]]}, {"site": "As", "mean": -2.33, "tensor": [[-2.29, -0.04, 0], [0.04, -2.29, 0], [0, 0, -2.41]]}]}, "ground_state": {"method": "r²SCAN+rVV10", "program": "dft", "energy_above_hull_meV_per_atom": 18, "magnetic_order": "none"}, "run_times": {"this_property": ["HSE06 single point (8 atoms, 3×3×3 k-mesh): 14 s on 16 vCPUs (AMD EPYC).", "HSE06 DFPT permittivity and Born charges with their ground state (8 atoms, 3×3×3 k-mesh, 6×6×6 k-mesh for the field's response in a reduced basis, 8×8×8 k-mesh for the sum of the electric susceptibility, 2×2×2 k-mesh for the exact exchange in that response): 4.7 min on 32 vCPUs (AMD EPYC).", "Together these used 2.6 vCPU-hours."]}}